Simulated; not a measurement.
{"formula": "La4AuC", "space_group": "C2/c", "property": "electric field gradients and quadrupole couplings", "method": {"name": "r²SCAN", "program": "dft", "known_error": "These runs use's own PAW data, which differ from the ground state's."}, "notes": ["The gradients are for atoms at rest. Vzz is the tensor's principal value of largest size. A coupling is the size of eQVzz/h, for the isotope's tabulated quadrupole moment Q (Stone, IAEA, INDC(NDS)-0833, 2021). A site's number counts its element's sites in the structure's order.", "Spin–orbit coupling is left out, which can move the gradients at and beside Au. In our tests it moved some heavy elements' by next to nothing, and Bi's in Bi₂Se₃ by over half."], "caution": "Some of these results are doubtful; see the notes after them.", "structure": {"cell": {"a": 8.467, "b": 14.892, "c": 6.551, "beta": 121.29}, "sites": [["La", "8f", 0.1305, 0.199, 0.1303], ["La", "8f", 0.2313, 0.0465, 0.6935], ["Au", "4e", 0, 0.6176, 0.25], ["C", "4e", 0, 0.0708, 0.25]], "relaxed_in": "r²SCAN", "starting_structure": "a calculated one from the Alexandria database"}, "values": {"sites": {"La1": {"Vzz_1e21_V_per_m2": -15.8, "asymmetry": 0.69, "isotope": "139La", "quadrupole_coupling_size_MHz": 78.5, "highest_NQR_line_MHz": 16.0}, "La2": {"Vzz_1e21_V_per_m2": 15.0, "asymmetry": 0.89, "isotope": "139La", "quadrupole_coupling_size_MHz": 74.6, "highest_NQR_line_MHz": 14.6}, "Au": {"Vzz_1e21_V_per_m2": -11.3, "asymmetry": 0.9, "Vzz_axis": "at 79° to its shortest bond (to La)", "isotope": "197Au", "quadrupole_coupling_size_MHz": 150, "highest_NQR_line_MHz": 84.6}, "C": {"Vzz_1e21_V_per_m2": -0.75, "asymmetry": 0.14}}}, "ground_state": {"method": "r²SCAN", "program": "dft", "energy_above_hull_meV_per_atom": 87, "magnetic_order": "none", "kind_of_order_is_decided_in_this_method": false}, "notes_on_the_results": {"notes": ["By Löwdin's projections in the DFT code, Au's d orbitals hold 9.57 electrons, and dxy + dx²−y² − (dxz + dyz)/2 − dz² is −0.02, with z along the axis of Vzz. These counts move charge from anions to cations, so they compare only between sites with like neighbours, and to about 0.03 electron. A positive imbalance makes Vzz more positive, but uneven p orbitals, which aren't counted, often outweigh it.", "The gradient at Au is less sure than the known error says. Those of linear gold(I) were 11 to 38% too small, and those of square-planar gold(III) up to 1.9 mm/s off, most of all where the measured one is near zero.", "At La1, La2 and C, a coarser mesh of k-points may change the gradient by up to a quarter, or by 0.04 × 10²¹ V/m² where it is small.", "Where the asymmetry is near 1, Vzz's sign and axis say little."]}, "run_times": {"this_property": ["r²SCAN single point with electric field gradients (12 atoms, 576 k-points): 4.8 min on 4 vCPUs (Intel Xeon).", "r²SCAN single point with electric field gradients on a coarser k-mesh as a check (12 atoms, 240 k-points): 1.9 min on 4 vCPUs (Intel Xeon).", "r²SCAN single point (12 atoms, 240 k-points): 20 s on 16 vCPUs (AMD EPYC).", "Together these used 32 vCPU-minutes."]}}